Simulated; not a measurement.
{"formula": "RbNaAs2O6", "space_group": "C2/c", "property": "orbital make-up of the electronic states", "method": {"name": "r²SCAN, with Löwdin's projections of the states", "program": "our DFT code", "known_error": "In our tests on 61 crystals, our DFT code and VASP agreed within 0.05 eV on a centre and 1 point on a share nine times in ten, but another choice of orbitals often changes a share by 10 to 60% of itself, and typically moves a centre by 0.1 eV, or by 0.3 for an early metal's d and 0.7 for a metal's p."}, "notes": ["Our DFT code projects the states on free atoms' orbitals, made orthogonal by Löwdin's method, and our own script averages over energy, so counts and shares are approximate.", "A shell's centre is the mean energy of the middle 80% of its filled states, over all its element's atoms, and its marks are the means around their 10% and 90% points. Its count includes its share of the bonds, so a formally empty shell has one too.", "What a shell has below the lowest energy that is counted, as in the 2s bands of N, O and F, is left out, so its count can be short.", "Energies are from the valence-band top, and states are counted down to −12 eV, or −17 for Rb 4p and As 4s. A shell may have gaps between its marks, so its centre is a mean and needn't be a level. Weight in a distant band can pull a mark far out, and the centre too.", "The shares of the highest filled and the lowest empty state are means over any states that are degenerate with them. Those within 0.3 eV can differ, since a flatter band nearby can outweigh that state.", "These states are calculated without spin–orbit coupling, which would split Rb 4p.", "The remaining notes are on the crystal's structure and ground state.", "The gap in r²SCAN is typically 20 to 30% too narrow, by our tests."], "caution": "Some of these results are doubtful; see the notes after them.", "values": {"filled_shells": {"Rb 4p": {"electrons_per_atom": 6.0, "centre_eV": -7.75, "lower_mark_eV": -8.1, "upper_mark_eV": -7.1}, "As 4s": {"electrons_per_atom": 0.5, "centre_eV": -8.24, "lower_mark_eV": -10.0, "upper_mark_eV": -5.1}, "As 4p": {"electrons_per_atom": 1.3, "centre_eV": -4.38, "lower_mark_eV": -7.9, "upper_mark_eV": -1.6}, "O 2p": {"electrons_per_atom": 5.0, "centre_eV": -2.1, "lower_mark_eV": -6.0, "upper_mark_eV": -0.4}}, "shares_within_0.3_eV_of_the_valence_band_top_percent": {"O 2p": 97, "As 4p": 1, "the rest": 2}, "shares_within_0.3_eV_of_the_conduction_band_bottom_percent": {"O 2p": 24, "As 4s": 21, "As 4p": 2, "the rest": 53}, "shares_of_the_highest_filled_state_percent": {"O 2p": 98, "As 4p": 1, "the rest": 2}, "shares_of_the_lowest_empty_state_percent": {"O 2p": 21, "As 4s": 19, "As 4p": 1, "the rest": 58}}, "structure": {"cell": {"a": 11.158, "b": 11.969, "c": 4.887, "beta": 93.06}, "sites": [["Rb", "4e", 0, 0.1144, 0.25], ["Na", "4e", 0, 0.6729, 0.25], ["As", "8f", 0.2139, 0.4167, 0.2431], ["O", "8f", 0.1222, 0.3172, 0.1416], ["O", "8f", 0.1401, 0.0966, 0.7545], ["O", "8f", 0.1681, 0.4556, 0.5743]], "relaxed_in": "r²SCAN", "starting_structure": "a calculated one from the Alexandria database"}, "ground_state": {"method": "r²SCAN", "program": "our DFT code", "energy_above_hull_meV_per_atom": 44, "magnetic_order": "none"}, "notes_on_the_results": {"notes": ["The highest energy at which Rb 4p holds most of the states is −7.39 eV, with no empty range between that and the next filled states.", "The rest of the states lies in shells that aren't named, such as most elements' outer s, or in no orbital, as between the atoms. At the conduction-band bottom it is so large that the named shells are a poor description. Most metals' empty p shells aren't projected on, so their neighbours' counts and shares take in part of that weight."]}, "run_times": {"this_property": ["Our DFT code, r²SCAN single point with density of states (20 atoms, 45 k-points, 588-point k-mesh for the density of states): 62 s on 16 vCPUs (Intel Xeon)."]}}